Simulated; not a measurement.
{"fragment": "SiH2I", "formula": "SiH2I", "covered_by": "CH2CHCH2*, 7 in the cell, or 4.4 a nm²", "face": "MnP-type RhSi(011)", "about": "Part of a network of reactions for the thermal atomic layer deposition of RhSi on itself. The slab was cut from the crystal at rev-vdW-DF2's lattice (a = 5.570, b = 3.107, c = 6.393 Å), and is 7.0 Å thick, with its lowest 50% of atoms held and Si outermost. In rev-vdW-DF2 it had the lowest surface energy of 38 endings of 9 low-index faces that aren't polar, each in its smallest cell, at chemical potentials midway between those of the film's equilibria with its two neighbouring solids. In rev-vdW-DF2's tests of this slab with Cl, CO and an adatom, a finer k-mesh than the energies' moved an energy of adsorption by up to 0.02 eV (1.2%), and more held layers by 0.05 eV (3.8%), where the percentages are of those energies' mean size. The film is taken to be this form of the crystal, though it may grow in another, or be amorphous.", "method": "Plane-wave PAW DFT in our DFT code. rev-vdW-DF2 made the structures and vibrations, from starts that learned potentials proposed, and r²SCAN+rVV10, optB88-vdW and RPBE are single points on those structures. optB88-vdW is close kin to rev-vdW-DF2, so their agreement shows little. RPBE has no dispersion, so it binds large fragments too weakly, to the slab and to each other. A star marks what is adsorbed. Energies are electronic, with no zero-point energy unless they say so. PET-MAD ran with D3 dispersion. The slab is Rh48Si48, with its lowest 48 atoms held, in a cell of 1.58 nm² by 25 Å, with a dipole correction. Its k-mesh is 2×2 shifted for structures and 2×2 shifted for energies, which are extrapolated from a Gaussian smearing of 0.2 eV. Each energy had a search for lower electronic states. rev-vdW-DF2's also tested for a magnet, and the other methods have spin only where it found one. In a bond or a structure the slab's atoms are marked (s) and the layer's (l), and z is from the slab's highest atom under the layer alone. Atoms count as bonded within 1.22 times the sum of their covalent radii plus 0.1 Å, and hollows of different stacking aren't told apart. Wavenumbers are with the slab held still, so by the reduced mass the stretch of a bond to one of its atoms is too low, by up to about half where that atom is much the lighter. The layer is held still too, so the stretch of a heavy atom's bond to one of its light atoms can be several times too low. The layer's copies are spectators, and whatever the equation names is added to them. Every structure has that same count, which stay whole on the slab but are arranged anew, and its energy is taken against the layer alone, as its own search arranged it, which needn't be the lowest way. What is added can squeeze the spectators into the rest of a small cell, which can cost more than on a wide face at this coverage. Only a metal atom that is added, bare or in a complex, may bond to spectators, and not if one of its ligands is their like. Any other bond to one counts as another species, and so as another step. Whether such a layer would form, or last at a process's temperature, isn't tested here.", "the_layer_alone_in_rev-vdW-DF2": {"copies_by_their_bonds": {"C to 1 Si": 4, "C to 1 Rh (×2); C to 1 Si": 2, "C to 1 Rh; C to 1 Si (×2)": 1}}, "known_errors": ["Against 9 binding energies of H, O and small molecules on Ru, Rh and Ir, derived from measurements, the mean absolute error was 0.33 eV (29% of the mean size) in rev-vdW-DF2, 0.49 (43%) in r²SCAN+rVV10, 0.33 (29%) in optB88-vdW and 0.29 (25%) in RPBE. In rev-vdW-DF2, all of them were too strong. RPBE's error is mostly that of NH₃ and two alkanes, which it binds too weakly or not at all. In rev-vdW-DF2, 7 differences between them of over 0.2 eV (0.61 on average) were 25% off, and 100% had the right sign. So rev-vdW-DF2 missed our pass mark (0.2 eV and 25%, with differences under 50% off and 85% right in sign). Trends between faces are barely tested. No measured case had a halogen, a precursor or a large ligand, or was on Mo or a compound.", "That check is of clean faces. Among spectators only two values were checked, water's binding among O on Ru and CO's barrier to burning among O on Rh (with 0.44 of a layer, against the measured 0.5), and the mean absolute error was 0.18 eV (20% of the mean size) in rev-vdW-DF2, 0.33 (37%) in r²SCAN+rVV10, 0.18 (21%) in optB88-vdW and 0.27 (30%) in RPBE. These are too few for a pass.", "A lower arrangement may exist. A fragment that is no step's reactant has seldom had such a start.", "Of 161 random states and tops on covered faces, a search twice as long from another seed found one lower by over 0.1 eV for 29 (18%), by 1.12 eV at most, and only a higher one for 25. It found one for 1 of the 2 that had none.", "In 14 random cases with no spin in the narrower cells, VASP's r²SCAN+rVV10 gave the saddles' heights over their two ends within 0.008 eV of this program's on average (1.0% of their mean size), and 0.04 eV at worst."], "search": "The learned potential PET-MAD relaxed 64 starts, and then 48 changes to the lowest. Some were set aside, as it broke up (12 starts); it bonded to a spectator (8 starts). Another learned potential relaxed the lowest again. DFT relaxed 5 of the proposed structures.", "reaction": "SiH4(g) + HI(g) → SiH2I* + 1.5 H2(g)", "its_energy_eV": {"covered": {"rev-vdW-DF2": -1.26, "r²SCAN+rVV10": -1.46, "optB88-vdW": -1.18, "RPBE": 0.22, "range": "1.68 eV, 163% of their mean size (0.28 eV without RPBE)", "signs": "differ, but only by RPBE's"}, "clean": {"rev-vdW-DF2": -2.32, "r²SCAN+rVV10": -2.48, "optB88-vdW": -2.23, "RPBE": -1.46}}, "rise_from_the_clean_face_eV": {"rev-vdW-DF2": 1.05, "r²SCAN+rVV10": 1.02, "optB88-vdW": 1.06, "RPBE": 1.67, "range": "0.65 eV, 54% of their mean size (0.04 eV without RPBE)", "signs": "agree"}, "in_rev-vdW-DF2": {"bonded": "Si to 2 Rh; H to 1 Rh", "bonded_on_the_clean_face": "Si to 2 Rh; H to 1 Rh; I to 1 Si", "bonds_to_the_slab_Å": {"Si1–Rh(s)": [2.32, 2.41], "H2–Rh(s)": [1.73]}, "own_bonds_Å": {"Si1–H2": 1.69, "Si1–H3": 1.5, "Si1–I4": 2.56}, "bader_charge_e": 0.17, "bader_charges_e": {"Si1": 1.7, "H2": -0.42, "H3": -0.64, "I4": -0.47}, "work_function_eV": {"the_layer_alone": 4.34, "with_it": 4.43}, "wavenumbers_cm-1": "33 51 84 238 262 352 478 687 720 1075 1537 2127", "to_the_nearest_spectators_Å": ["H3–H(l) 2.25", "H3–H(l) 2.49", "I4–H(l) 2.88"], "structure_Å": "Si1 0.00 0.00 1.08; H2 -1.67 0.22 1.07; H3 0.53 1.05 2.00; I4 -0.44 -1.82 2.83; Rh(s) 1.01 -0.45 -0.96; Rh(s) -1.60 0.62 -0.61; H(l) -0.86 2.74 2.54; H(l) 2.18 1.59 3.79; H(l) 0.62 -4.47 2.40"}, "run_times": ["a search for a fragment's layers with the learned potential PET-MAD (208 atoms): 9,397 s on 16 vCPUs (AMD EPYC).", "anneals by molecular dynamics, and relaxations with a learned potential, and not DFT (152 atoms): 125 s on one shared H100.", "relaxations with a learned potential, and not DFT, 2 runs (152 to 156 atoms): 2 to 3 s each on one shared H100.", "rev-vdW-DF2 relaxation of a slab in our DFT code, 10 runs (152 to 156 atoms): 181 to 1,506 s each on 16 vCPUs (AMD EPYC, Intel Xeon).", "rev-vdW-DF2 single point on a slab in our DFT code, with a search for lower electronic states, 3 runs (152 to 156 atoms): 43 to 411 s each on 16 vCPUs (AMD EPYC).", "a search for a fragment's poses with the learned potential PET-MAD (100 atoms): 151 s on 16 vCPUs (Intel Xeon).", "a search for a fragment's poses among spectators with the learned potential PET-MAD (156 atoms): 1,070 s on 16 vCPUs (Intel Xeon).", "r²SCAN+rVV10 single point on a slab in our DFT code, with a search for lower electronic states, 2 runs (152 to 156 atoms): 251 to 252 s each on 16 vCPUs (AMD EPYC, Intel Xeon).", "optB88-vdW single point on a slab in our DFT code, with a search for lower electronic states, 2 runs (152 to 156 atoms): 68 to 79 s each on 16 vCPUs (AMD EPYC, Intel Xeon).", "RPBE single point on a slab in our DFT code, with a search for lower electronic states, 2 runs (152 to 156 atoms): 49 to 92 s each on 16 vCPUs (AMD EPYC, Intel Xeon).", "rev-vdW-DF2 force constants of an adsorbate by finite differences in our DFT code (156 atoms): 530 s on 16 vCPUs (AMD EPYC)."]}